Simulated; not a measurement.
{"material": "amorphous Ta₂O₅ on monolayer MoSe₂", "family": "amorphous insulators on monolayer channels", "design": {"channel": "MoSe2", "host": "Ta", "guest": null, "share": 0.5, "nitrogen": 0}, "what": "one periodic stack of amorphous Ta₂O₅ and monolayer MoSe₂, with two interfaces", "formula": "Mo12Ta34H8O89Se24", "method": "A stack is periodic, with one perfect trigonal prismatic sheet of 12 formula units between the two faces of a film of the insulator. The film was melted and quenched alone by the learned potential PET-MAD, with every mass set to 25 u, and four hydrogens on each face, which extra anions balance (two H₂O in an oxide). Restraints kept it within 21 Å, the anions apart, and each hydrogen on an anion near its face. That potential, with D3's dispersion, laid the sheet on the film and set the stack's height. Then r²SCAN+rVV10 relaxed its atoms for up to about eight steps at Γ, and r²SCAN at one other k-point lined up the sheet and the film's middle by the potentials at their atoms. The insulator's edges are medians over 6 cells of the glass alone, which PET-MAD quenched and r²SCAN relaxed. They are from PBE0 with 1/ε∞ of exact exchange, in one snapshot of PET-MAD's zero-point and 300 K vibrations. The sheet is cut from the 2H crystal, as r²SCAN+rVV10 relaxes that. Its edges are the free sheet's in HSE06, each moved as spin–orbit coupling moves r²SCAN's. The code is our DFT code, but for the crystal, the spin–orbit shifts and the glass's ε∞, which are VASP's.", "check_against_measurements": {"summary": "This method failed its check, against 20 barriers for holes by photoemission on MoS₂ and WS₂ of one or more layers. A change of insulator was 1.31 eV off (root mean square), where 0.5 was allowed and predicting no change gives 1.28. The values were 1.0 eV off, and the worst, one each of TiO₂ and ZnO, 2.5 eV. Three changes of channel on silica were 0.95 eV off, against 0.57. Six conduction edges by internal photoemission were from 0.4 eV too low to 1.4 eV too high. These figures are from before hydrogen was tethered to the anions in the melt. The channel's gap, which the barrier for electrons subtracts, is unchecked, as are the density, the permittivity and the bonds.", "properties": {}}, "caveats": ["The barriers rest on the dipoles of the film's faces, which the potential and the assumed amount of hydrogen set, and the standard errors leave that out. The potential feels no long-range field, and nothing keeps a film unpolarised. So a stack's barriers are for the film's middle, between faces whose own can differ by 2 eV. An insulator that is grown on a sheet may meet it quite differently, and its screening of the sheet's gap isn't included.", "A stack has a gap if r²SCAN gives it over 0.3 eV at its one k-point. The others are averaged in, and the mean is unsound if they are the majority.", "By our own rule, a cell is partly crystallised if its cations' strongest Bragg peak is over half a perfect crystal's. Glassy ones have 0.15 to 0.4 of it, and some lie between.", "The hybrid's gaps of these glasses can miss those of real films by about 2 eV either way. Silica's is 9.9 eV against a measured 8.9 (Afanas'ev and Stesmans, 2000).", "The quick quench leaves defects in some films, such as molecules of water, or silicon with under four anions."], "this_stack": {"electron_barrier_ev": 0.698, "hole_barrier_ev": 3.182, "r2scan_gap_at_one_k_point_ev": 1.794}, "mean_of_all_stacks": {"electron_barrier_ev": 0.66, "hole_barrier_ev": 3.221, "percent_with_a_gap": 100.0}, "partly_crystallised": false, "strongest_bragg_peak_of_the_cations": 0.386, "closest_pair_across_without_hydrogen": {"atoms": "Se–O", "angstrom": 2.84}, "hydrogens_on_no_anion": 0, "oxygens_with_two_or_more_hydrogens": 1, "quench_ps": 14.1, "structure_from_learned_potential": {"lattice_angstrom": [[11.46, 0.0, 0.0], [-5.73, 9.924, 0.0], [0.0, 0.0, 24.605]], "sites_fractional": [["Mo", 0.1736, 0.6569, 0.0625], ["Se", 0.8402, 0.3218, 0.9957], ["Se", 0.8413, 0.3239, 0.1304], ["Mo", 0.3408, 0.9897, 0.0631], ["Se", 0.0068, 0.6565, 0.9954], ["Se", 0.007, 0.6554, 0.1303], ["Mo", 0.1734, 0.1554, 0.0627], ["Se", 0.842, 0.8224, 0.9962], ["Se", 0.8394, 0.8224, 0.13], ["Mo", 0.3392, 0.4885, 0.0629], ["Se", 0.0068, 0.1559, 0.9952], ["Se", 0.0055, 0.1549, 0.1293], ["Mo", 0.5064, 0.8227, 0.0628], ["Se", 0.1737, 0.4896, 0.9953], ["Se", 0.1731, 0.4907, 0.1295], ["Mo", 0.5074, 0.322, 0.0623], ["Se", 0.1735, 0.9884, 0.9961], ["Se", 0.174, 0.9901, 0.1304], ["Mo", 0.6737, 0.6557, 0.0624], ["Se", 0.3399, 0.3222, 0.9954], ["Se", 0.3414, 0.3224, 0.1294], ["Mo", 0.8398, 0.9887, 0.0625], ["Se", 0.5053, 0.6544, 0.9963], ["Se", 0.5066, 0.6556, 0.1297], ["Mo", 0.6734, 0.157, 0.0635], ["Se", 0.3408, 0.8233, 0.9953], ["Se", 0.3399, 0.8227, 0.1302], ["Mo", 0.8408, 0.4895, 0.0625], ["Se", 0.5073, 0.1551, 0.9955], ["Se", 0.5067, 0.1568, 0.1304], ["Mo", 0.0076, 0.8224, 0.0635], ["Se", 0.6737, 0.4892, 0.995], ["Se", 0.6741, 0.4895, 0.1292], ["Mo", 0.007, 0.3229, 0.0628], ["Se", 0.6734, 0.9911, 0.9965], ["Se", 0.6733, 0.9892, 0.1302], ["O", 0.7841, 0.6498, 0.6037], ["O", 0.9003, 0.5507, 0.2951], ["O", 0.1172, 0.1007, 0.4362], ["Ta", 0.4529, 0.4425, 0.6849], ["O", 0.3121, 0.5846, 0.3061], ["O", 0.4263, 0.4809, 0.4451], ["Ta", 0.9643, 0.3479, 0.4543], ["Ta", 0.483, 0.7553, 0.3237], ["Ta", 0.7329, 0.4685, 0.6123], ["O", 0.0375, 0.3888, 0.7081], ["O", 0.5684, 0.0843, 0.5321], ["Ta", 0.6768, 0.0417, 0.735], ["O", 0.1478, 0.3109, 0.2289], ["O", 0.6627, 0.9097, 0.3248], ["O", 0.8274, 0.9233, 0.437], ["Ta", 0.9955, 0.837, 0.7209], ["O", 0.2546, 0.66, 0.7022], ["Ta", 0.568, 0.8124, 0.8552], ["Ta", 0.158, 0.7316, 0.453], ["O", 0.6461, 0.2307, 0.6102], ["O", 0.0726, 0.5578, 0.4921], ["O", 0.8288, 0.8546, 0.6918], ["O", 0.146, 0.9567, 0.3537], ["O", 0.6435, 0.012, 0.4227], ["O", 0.8256, 0.4226, 0.5619], ["O", 0.0689, 0.1733, 0.8207], ["O", 0.5583, 0.81, 0.7127], ["O", 0.1388, 0.3525, 0.609], ["O", 0.8758, 0.1341, 0.726], ["O", 0.8694, 0.2569, 0.8189], ["Ta", 0.0062, 0.2138, 0.6561], ["O", 0.332, 0.3465, 0.8333], ["O", 0.4195, 0.03, 0.4117], ["O", 0.3702, 0.5019, 0.74], ["O", 0.5888, 0.3936, 0.6679], ["O", 0.3396, 0.3179, 0.6279], ["O", 0.8672, 0.2211, 0.6211], ["Ta", 0.7542, 0.5742, 0.3122], ["Ta", 0.5025, 0.9768, 0.4707], ["O", 0.9268, 0.9927, 0.3462], ["O", 0.5278, 0.8323, 0.4979], ["O", 0.5424, 0.6946, 0.2624], ["Ta", 0.7433, 0.8909, 0.5123], ["O", 0.4292, 0.5784, 0.6401], ["O", 0.6298, 0.0312, 0.6639], ["O", 0.1718, 0.0581, 0.863], ["Ta", 0.2503, 0.2961, 0.4347], ["Ta", 0.8643, 0.3746, 0.3276], ["O", 0.7958, 0.7282, 0.2674], ["O", 0.3883, 0.6539, 0.8668], ["O", 0.5752, 0.499, 0.3552], ["O", 0.9291, 0.195, 0.4172], ["Ta", 0.7943, 0.0364, 0.3736], ["O", 0.3572, 0.1121, 0.802], ["O", 0.7955, 0.1852, 0.3322], ["O", 0.9751, 0.3225, 0.5338], ["O", 0.3753, 0.2667, 0.3882], ["O", 0.0396, 0.8088, 0.4477], ["O", 0.3226, 0.5796, 0.5377], ["O", 0.3839, 0.2784, 0.7337], ["O", 0.5703, 0.3983, 0.5601], ["O", 0.562, 0.6563, 0.8079], ["O", 0.1188, 0.9998, 0.7504], ["O", 0.9063, 0.8923, 0.5347], ["O", 0.6989, 0.8355, 0.5889], ["O", 0.1366, 0.2364, 0.7254], ["O", 0.853, 0.7552, 0.7775], ["Ta", 0.7938, 0.3699, 0.802], ["O", 0.5146, 0.705, 0.3917], ["O", 0.2922, 0.6607, 0.4367], ["O", 0.6154, 0.3475, 0.7936], ["O", 0.4341, 0.0953, 0.6827], ["O", 0.8064, 0.6847, 0.3778], ["O", 0.6188, 0.6019, 0.7092], ["O", 0.1778, 0.3218, 0.3662], ["O", 0.6747, 0.8207, 0.9069], ["O", 0.0207, 0.847, 0.645], ["Ta", 0.6438, 0.5831, 0.4268], ["O", 0.941, 0.4466, 0.3943], ["O", 0.4052, 0.1235, 0.3059], ["Ta", 0.1389, 0.4804, 0.5599], ["Ta", 0.1967, 0.4009, 0.2984], ["Ta", 0.6968, 0.755, 0.7508], ["O", 0.7838, 0.2737, 0.4766], ["Ta", 0.775, 0.2317, 0.5544], ["Ta", 0.5008, 0.1858, 0.7527], ["Ta", 0.0465, 0.5596, 0.6946], ["O", 0.0736, 0.7293, 0.7261], ["O", 0.028, 0.3994, 0.2948], ["Ta", 0.8676, 0.849, 0.6095], ["Ta", 0.0232, 0.2804, 0.7787], ["O", 0.1568, 0.3793, 0.4672], ["O", 0.2973, 0.2556, 0.5068], ["O", 0.4032, 0.8689, 0.3151], ["O", 0.3458, 0.3479, 0.2876], ["O", 0.3686, 0.0922, 0.5794], ["O", 0.7796, 0.0629, 0.528], ["O", 0.1091, 0.5709, 0.615], ["Ta", 0.4128, 0.7232, 0.6645], ["Ta", 0.3515, 0.5114, 0.8151], ["O", 0.9366, 0.5021, 0.7665], ["Ta", 0.4672, 0.3117, 0.3217], ["Ta", 0.3952, 0.2649, 0.5671], ["Ta", 0.4925, 0.0529, 0.6197], ["Ta", 0.3191, 0.9594, 0.3495], ["O", 0.8084, 0.4377, 0.8734], ["Ta", 0.4223, 0.6419, 0.4701], ["O", 0.4148, 0.8551, 0.6164], ["O", 0.704, 0.2296, 0.7401], ["Ta", 0.2267, 0.1762, 0.7851], ["O", 0.6817, 0.3596, 0.3274], ["O", 0.5182, 0.0233, 0.7715], ["O", 0.1989, 0.7761, 0.3804], ["O", 0.6299, 0.6917, 0.4857], ["O", 0.8785, 0.5123, 0.6639], ["Ta", 0.0089, 0.9369, 0.4041], ["O", 0.9778, 0.055, 0.6267], ["O", 0.3066, 0.8636, 0.4908], ["O", 0.6026, 0.461, 0.2576], ["O", 0.6976, 0.9169, 0.7922], ["O", 0.5264, 0.9493, 0.873], ["O", 0.6859, 0.4744, 0.457], ["O", 0.1631, 0.4474, 0.8088], ["H", 0.849, 0.817, 0.2835], ["H", 0.6386, 0.7408, 0.2554], ["H", 0.2071, 0.2789, 0.2172], ["H", 0.5569, 0.507, 0.2439], ["H", 0.0785, 0.018, 0.8738], ["H", 0.7435, 0.4367, 0.8985], ["H", 0.495, 0.9829, 0.8433], ["H", 0.2029, 0.9942, 0.8661]]}, "structure_after_r2scan": {"lattice_angstrom": [[11.46, 0.0, 0.0], [-5.73, 9.924, 0.0], [0.0, 0.0, 24.605]], "sites_fractional": [["Mo", 0.1866, 0.6377, 0.0623], ["Se", 0.8524, 0.3023, 0.9956], ["Se", 0.8548, 0.3048, 0.1312], ["Mo", 0.3538, 0.9702, 0.0632], ["Se", 0.0194, 0.6367, 0.9949], ["Se", 0.02, 0.637, 0.1304], ["Mo", 0.1858, 0.1363, 0.0627], ["Se", 0.853, 0.8031, 0.9948], ["Se", 0.8524, 0.8032, 0.1301], ["Mo", 0.352, 0.4693, 0.063], ["Se", 0.0191, 0.1362, 0.9948], ["Se", 0.0176, 0.1347, 0.1295], ["Mo", 0.5194, 0.8033, 0.063], ["Se", 0.1863, 0.4701, 0.9949], ["Se", 0.1859, 0.4718, 0.1298], ["Mo", 0.5188, 0.3026, 0.0632], ["Se", 0.1868, 0.9694, 0.9956], ["Se", 0.1857, 0.9695, 0.1304], ["Mo", 0.6865, 0.637, 0.0624], ["Se", 0.3527, 0.3031, 0.9953], ["Se", 0.3519, 0.3027, 0.1307], ["Mo", 0.852, 0.969, 0.0623], ["Se", 0.5179, 0.6352, 0.9958], ["Se", 0.5197, 0.6359, 0.1301], ["Mo", 0.6864, 0.138, 0.0642], ["Se", 0.3538, 0.8042, 0.9951], ["Se", 0.3528, 0.8029, 0.1306], ["Mo", 0.854, 0.47, 0.0628], ["Se", 0.5204, 0.137, 0.9958], ["Se", 0.5189, 0.1369, 0.1314], ["Mo", 0.0188, 0.8027, 0.0628], ["Se", 0.6857, 0.469, 0.9956], ["Se", 0.6875, 0.4706, 0.1298], ["Mo", 0.0196, 0.3034, 0.0628], ["Se", 0.6857, 0.9731, 0.9965], ["Se", 0.6863, 0.9693, 0.1309], ["O", 0.7786, 0.6523, 0.6052], ["O", 0.8948, 0.5573, 0.2958], ["O", 0.1132, 0.1102, 0.4373], ["Ta", 0.4479, 0.4466, 0.6846], ["O", 0.3078, 0.5907, 0.3046], ["O", 0.4216, 0.4888, 0.4452], ["Ta", 0.9581, 0.3528, 0.4543], ["Ta", 0.4767, 0.761, 0.3221], ["Ta", 0.7271, 0.4705, 0.6144], ["O", 0.0391, 0.3925, 0.705], ["O", 0.5657, 0.0892, 0.5322], ["Ta", 0.6726, 0.0458, 0.7348], ["O", 0.1313, 0.2998, 0.2332], ["O", 0.6581, 0.915, 0.325], ["O", 0.8242, 0.9303, 0.4371], ["Ta", 0.9927, 0.8392, 0.7207], ["O", 0.2529, 0.6632, 0.7028], ["Ta", 0.5677, 0.812, 0.8554], ["Ta", 0.1537, 0.7397, 0.4534], ["O", 0.641, 0.234, 0.6107], ["O", 0.069, 0.5656, 0.4923], ["O", 0.8269, 0.8601, 0.6911], ["O", 0.142, 0.9653, 0.3548], ["O", 0.6411, 0.0201, 0.4227], ["O", 0.8174, 0.4268, 0.562], ["O", 0.0642, 0.179, 0.8187], ["O", 0.555, 0.8133, 0.7101], ["O", 0.1348, 0.3537, 0.6061], ["O", 0.8722, 0.1395, 0.724], ["O", 0.8602, 0.253, 0.8175], ["Ta", 0.0059, 0.2178, 0.6548], ["O", 0.326, 0.3495, 0.8326], ["O", 0.4161, 0.0384, 0.4109], ["O", 0.3659, 0.5037, 0.7391], ["O", 0.5839, 0.3909, 0.6712], ["O", 0.3316, 0.3162, 0.6295], ["O", 0.8634, 0.2236, 0.6206], ["Ta", 0.7486, 0.5811, 0.3119], ["Ta", 0.4993, 0.9852, 0.4699], ["O", 0.9229, 0.9982, 0.3466], ["O", 0.5238, 0.8399, 0.4971], ["O", 0.5384, 0.7057, 0.2603], ["Ta", 0.7396, 0.8963, 0.5122], ["O", 0.4236, 0.579, 0.6384], ["O", 0.6249, 0.0362, 0.6637], ["O", 0.1681, 0.0649, 0.8617], ["Ta", 0.2466, 0.304, 0.4355], ["Ta", 0.8606, 0.3815, 0.327], ["O", 0.7902, 0.7354, 0.2679], ["O", 0.3879, 0.6536, 0.8676], ["O", 0.5693, 0.5058, 0.3555], ["O", 0.9249, 0.2003, 0.4176], ["Ta", 0.7898, 0.0432, 0.3725], ["O", 0.3568, 0.1206, 0.8011], ["O", 0.7913, 0.1908, 0.3316], ["O", 0.9684, 0.3299, 0.534], ["O", 0.3695, 0.274, 0.3887], ["O", 0.0362, 0.8176, 0.4486], ["O", 0.3222, 0.587, 0.5368], ["O", 0.3791, 0.2829, 0.7336], ["O", 0.5646, 0.4048, 0.5627], ["O", 0.5571, 0.66, 0.8049], ["O", 0.1163, 0.0035, 0.7493], ["O", 0.9023, 0.8958, 0.5343], ["O", 0.695, 0.8388, 0.5883], ["O", 0.1318, 0.2386, 0.7239], ["O", 0.8482, 0.7524, 0.7752], ["Ta", 0.7924, 0.3735, 0.8019], ["O", 0.5074, 0.7115, 0.3907], ["O", 0.2859, 0.6673, 0.4365], ["O", 0.6151, 0.355, 0.793], ["O", 0.426, 0.0961, 0.6823], ["O", 0.7998, 0.685, 0.3789], ["O", 0.6156, 0.6071, 0.7061], ["O", 0.1748, 0.335, 0.3681], ["O", 0.6755, 0.8158, 0.9053], ["O", 0.0165, 0.8486, 0.6442], ["Ta", 0.6371, 0.5846, 0.4276], ["O", 0.9356, 0.4511, 0.3942], ["O", 0.4006, 0.1312, 0.306], ["Ta", 0.1372, 0.4847, 0.5578], ["Ta", 0.1916, 0.4058, 0.2985], ["Ta", 0.6943, 0.7581, 0.7494], ["O", 0.7783, 0.278, 0.4768], ["Ta", 0.7708, 0.2365, 0.5555], ["Ta", 0.5004, 0.1966, 0.751], ["Ta", 0.0461, 0.5629, 0.6938], ["O", 0.0703, 0.7311, 0.7256], ["O", 0.0238, 0.4078, 0.2947], ["Ta", 0.8648, 0.8522, 0.6091], ["Ta", 0.0165, 0.2839, 0.777], ["O", 0.1515, 0.385, 0.4707], ["O", 0.2967, 0.2657, 0.5069], ["O", 0.3983, 0.8758, 0.3149], ["O", 0.3411, 0.3558, 0.2887], ["O", 0.3651, 0.0966, 0.5787], ["O", 0.7766, 0.0681, 0.5283], ["O", 0.1088, 0.5742, 0.6145], ["Ta", 0.4088, 0.7249, 0.6631], ["Ta", 0.3452, 0.514, 0.815], ["O", 0.9396, 0.5, 0.7657], ["Ta", 0.4629, 0.3186, 0.3217], ["Ta", 0.3901, 0.2693, 0.5679], ["Ta", 0.4862, 0.0551, 0.6199], ["Ta", 0.3148, 0.9667, 0.3488], ["O", 0.8136, 0.4447, 0.8721], ["Ta", 0.4186, 0.6509, 0.4688], ["O", 0.41, 0.8577, 0.6159], ["O", 0.7013, 0.2362, 0.7389], ["Ta", 0.2226, 0.1786, 0.7845], ["O", 0.6766, 0.3671, 0.3283], ["O", 0.5172, 0.0314, 0.7704], ["O", 0.1939, 0.7844, 0.3809], ["O", 0.626, 0.6984, 0.4849], ["O", 0.8767, 0.5156, 0.6637], ["Ta", 0.0061, 0.9462, 0.405], ["O", 0.9751, 0.0579, 0.6256], ["O", 0.3032, 0.8726, 0.4905], ["O", 0.5952, 0.4643, 0.2581], ["O", 0.6947, 0.9189, 0.79], ["O", 0.5316, 0.9526, 0.873], ["O", 0.6734, 0.472, 0.4581], ["O", 0.1584, 0.4512, 0.8069], ["H", 0.8459, 0.8262, 0.2821], ["H", 0.635, 0.75, 0.2539], ["H", 0.186, 0.2633, 0.2204], ["H", 0.5493, 0.5078, 0.242], ["H", 0.1094, 0.0744, 0.8874], ["H", 0.7607, 0.4466, 0.9023], ["H", 0.4942, 0.985, 0.8453], ["H", 0.2302, 0.0448, 0.8803]]}, "definitions": "The barrier for holes is the channel's valence edge less the insulator's, and that for electrons is the insulator's conduction edge less the channel's. By our own rule, the glass's valence edge passes over one filled level for every 20 anions, which in oxides usually puts it 0.2 to 0.7 eV under the highest, and with nitrogen can put it further. Its conduction edge passes over up to as many empty levels that are spread over fewer than ten atoms.", "run_times": ["r²SCAN and HSE06 on the channel in our DFT code, 2 runs (3 to 12 atoms): 10 to 58 s each on 16 vCPUs (AMD EPYC).", "melt, quench and vibrations of the glass with PET-MAD, 6 runs (98 atoms): 900 to 1,981 s each on 4 vCPUs (AMD EPYC, Intel Xeon).", "r²SCAN relaxation of the glass in our DFT code, 6 runs (98 atoms): 135 to 507 s each on 16 vCPUs (AMD EPYC, Intel Xeon).", "levels of the glass in our DFT code, once with HSE06 and twice with dielectric-dependent PBE0, 6 runs (98 atoms): 205 to 414 s each on 16 vCPUs (AMD EPYC).", "melt and quench of the film with PET-MAD, 16 runs (131 atoms): 1,099 to 2,170 s each on 4 vCPUs (AMD EPYC, Intel Xeon).", "relaxation of the sheet on the film with PET-MAD and D3, 16 runs (167 atoms): 329 to 909 s each on 4 vCPUs (AMD EPYC, Intel Xeon).", "r²SCAN+rVV10 relaxation of the stack in our DFT code, 16 runs (167 atoms): 90 to 178 s each on 16 vCPUs (AMD EPYC)."]}